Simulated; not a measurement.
{"formula": "RuAl0.5Ga0.5", "space_group": "Pm-3m", "property": "random alloy", "of": {"alloy": "RuAl1-xGax", "x": 0.5}, "method": {"name": "r²SCAN on a special quasirandom cell of 60 atoms, at 0 K and without the entropy of mixing", "program": "The DFT code, and icet 4.0 for the arrangement", "known_error": "We have no test on such alloys, and in our tests on eight alloys of two metals, the mixing energy missed the measured or fitted one by 17 meV per atom on average, and by 48 in Cu–Au."}, "notes": ["Neither end member was found to have moments, and the cell was calculated without spin.", "The distances are means over each shared site's 8 nearest atoms.", "The formation energy is relative to hcp Ru, fcc Al and α-Ga."], "values": {"mixing_energy_meV_per_atom": -6.0, "interaction_parameter_eV_per_shared_site": -0.048, "formation_energy_eV_per_atom": -0.524, "density_g_per_cm3": 9.28, "volume_Å3_per_atom": 13.36, "volume_above_vegards_law_percent": -0.1, "mean_nearest_neighbour_distances_Å": {"Ru–Al": 2.59, "Ru–Ga": 2.59}}, "structure": {"cell": {"a": 2.99}, "sites": [["Ru", "1a", 0, 0, 0], [{"Al": 0.5, "Ga": 0.5}, "1b", 0.5, 0.5, 0.5]], "relaxed_in": "r²SCAN", "starting_structure": "one between the relaxed RuAl and RuGa, both begun in the structure of RuAl, which is a measured one from the Crystallography Open Database"}, "ground_state": {"method": "r²SCAN", "program": "dft", "energy_above_hull_meV_per_atom": 0}, "notes_on_the_results": {"notes": ["Among measured and predicted phases the hull is of Ru3GaAl2 (Cmmm) and Ru3Ga2Al (Cmmm), and lies 6 meV per atom below the end members in this structure, from which the mixing energy is taken.", "The mixing energy takes the end members on the cell's own k-points, and would be −6.3 meV per atom with them on their usual meshes. In our tests on small cells of metals, the k-points left errors of up to 4 meV per atom in the mixing energy.", "The structure is the supercell's average, in RuAl's symmetry, and the atoms lie up to 0.04 Å from its sites. A learned potential took the relaxation's first steps, and DFT finished it.", "Another structure of this formula, one from Alexandria in space group P4/mmm, lies 1 meV per atom above the crystal, which counts as a tie, and has nearly the same volume."]}, "run_times": {"this_property": ["r²SCAN single point, 18 runs: from 1 s (2 atoms, 2,048 k-points, light settings) to 34 s (2 atoms, 4,200 k-points) on 4 vCPUs, summing to 2.5 min.", "r²SCAN single point (60 atoms, 140 k-points): 12 min on 16 vCPUs (AMD EPYC).", "r²SCAN relaxation, 6 runs (2 atoms): from 3 s (3,456 k-points, 3 steps) to 62 s (8,788 k-points, spin-polarised, 4 steps) on 4 vCPUs, summing to 1.9 min.", "r²SCAN relaxation (60 atoms, 60 k-points, 4 steps): 12 min on 16 vCPUs (AMD EPYC).", "r²SCAN single point with band energies, 2 runs (2 atoms, bands at 288 k-points): 2 s (1,458 k-points) and 5 s (13×13×13 k-mesh) on 4 vCPUs.", "The learned potential PET-MAD, first guess at the structure, which DFT may not use (2 atoms): 8 s on 4 vCPUs (AMD EPYC).", "The learned potential PET-MAD, relaxations of the shaken end members, with the choice of their supercell (60 atoms): 23 s on 4 vCPUs (Intel Xeon).", "icet and the learned potential PET-MAD, search for a special quasirandom structure, and its relaxation to start DFT from (60 atoms): 21 s on 4 vCPUs (Intel Xeon).", "Together these used 6.8 vCPU-hours.", "Its runs, timed or not, include those on its pure end members."]}}